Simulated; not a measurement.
{"material": "amorphous SiO₂/largely crystalline HfO₂ with an oxide layer of 75% In and 25% La", "family": "dipole layers between amorphous silica and largely crystalline hafnia", "design": {"dopant": "La", "codopant": "In", "share": 75}, "added_cations_1e14_per_cm2": {"In": 5.44, "La": 1.81}, "method": "Learned potentials made this structure. NEP89 quenched the two films, and PET-MAD relaxed them, and then, with every mass set to 25 u, melted the middle of the stack at 5000 K, held it at 3200 K for 4.5 ps, cooled it to 1400 K in 9 ps and then to 100 K, and relaxed it. r²SCAN at 500 eV (PAW, Γ point, dipole correction) then relaxed it for up to 12 steps, towards 0.12 eV/Å. Atoms tagged 0 stayed where the potentials put them, and those tagged 2 moved as one body. The undoped stacks' and crystalline oxides' values were calculated beforehand in the DFT code, with the same PAW files. A threshold shift is the vacuum step of a blank, which is the same stack with a layer of HfO₂, less this stack's.", "check_against_measurements": "This method missed its check: for six elements, differences between mean shifts were 0.32 V off, where 0.25 was allowed and predicting no change gives 0.44. That supports a large change's direction, and not its size. The other quantities are unchecked. No measured shift was compared for In.", "limits": "There is no silicon channel, gate metal or fixed charge, and the layer was put at the interface by hand. The potentials have no explicit long-range electrostatics. PET-MAD's energies favour large dipoles more than r²SCAN's do, so it probably exaggerates differences between layers. The slab's free faces can set its gap. The melt's height is fixed by an assumed volume for each oxide, which the added thickness mostly repeats.", "note": "This is one small glass. Its step scatters from glass to glass by 0.6 to 1.2 V, depending on the layer, so only the mean of many is a prediction. A state's shares are as the DFT code divides it among the atoms, and another division would give other shares.", "zero_of_the_shifts": "The blank only adds HfO₂ to HfO₂, which should shift nothing, yet its vacuum step lies 0.26 ± 0.05 V from that of the stack with no layer, for an unknown cause. So the zero of these shifts is unsure by about that much, and those from the blank were mostly more negative than the measured ones. This layer's mean shift is negative from the blank and positive from the stack with no layer, so the calculation doesn't show which way it moves a threshold.", "threshold_shift_of_all_cells_V": {"mean": -0.252, "standard_error": 0.069, "cells": 127, "mean_from_the_stack_with_no_layer": 0.016}, "r2SCAN": {"vacuum_step_hafnia_less_silica_eV": -1.442, "slab_gap_eV": 2.743, "highest_filled_state_shares": {"Si": 0.0, "O": 0.95, "Hf": 0.0, "In": 0.04, "La": 0.0}, "lowest_empty_state_shares": {"Si": 0.04, "O": 0.55, "Hf": 0.04, "In": 0.35, "La": 0.02}, "threshold_shift_V": -0.424, "largest_force_left_eV_per_angstrom": 0.117, "dopants": {"In": {"effective_coordination_number": 4.52, "oxygen_bond_angstrom": 2.129, "share_of_its_oxygens_on_Si": 0.4, "share_of_its_oxygens_on_Hf": 0.64}, "La": {"effective_coordination_number": 5.81, "oxygen_bond_angstrom": 2.433, "share_of_its_oxygens_on_Si": 0.38, "share_of_its_oxygens_on_Hf": 0.62}}, "Si_O_Si_bridges": 41, "oxygens_on_one_Si": 14, "O_O_bonds": 0}, "structure_from_the_learned_potentials": {"cell_angstrom": [10.5, 10.5, 29.0], "elements": "Si O O O O Si O Si O O O O O O O O Si O O O O Si Si O Si Si Si Si O O O O O O O O O Si O O O Si Si O O O Si O Si Si Si Si O O Si O O O O O O O Si Si O O Si Si O Si O O O O O O O Hf O O O O O O Hf Hf Hf Hf Hf Hf Hf O O Hf Hf Hf Hf Hf Hf Hf Hf Hf Hf O O O O O Hf O O O Hf O O Hf O O O O O O O O O O O O O Hf O O Hf O O O O O Hf O O O O O O O O In In La O In La O O O O O O O In O In In", "tags": "00000110011001011111111110001000100000011011111001110100100101001111111022111212111212111222212111111221221221112122111222122212221122221112211211111111111111111111", "positions_angstrom": [[9.438, 1.567, 7.327], [3.667, 6.087, 7.487], [10.252, 8.343, 5.707], [7.912, 2.169, 7.48], [0.241, 3.894, 8.608], [7.968, 7.144, 14.855], [5.469, 4.159, 13.543], [0.986, 3.529, 7.235], [6.335, 0.138, 7.242], [6.766, 5.764, 11.609], [6.064, 10.47, 10.694], [3.45, 8.221, 9.01], [4.907, 9.695, 5.35], [1.412, 1.948, 10.711], [9.073, 8.654, 8.206], [9.141, 4.858, 11.019], [1.799, 4.882, 12.103], [6.738, 2.072, 14.388], [1.084, 5.149, 10.65], [5.879, 10.298, 13.264], [0.737, 4.99, 13.386], [6.323, 7.007, 10.658], [6.569, 3.071, 13.118], [2.625, 3.49, 12.258], [10.239, 5.001, 9.76], [6.342, 1.71, 7.597], [2.511, 9.424, 8.42], [1.383, 8.343, 5.91], [7.362, 8.806, 17.946], [2.467, 2.821, 7.357], [5.47, 8.047, 7.29], [5.261, 2.635, 6.781], [6.424, 2.375, 11.686], [9.355, 0.16, 6.547], [1.267, 4.969, 6.561], [10.402, 2.577, 6.471], [9.43, 6.233, 8.947], [3.481, 10.419, 5.762], [10.253, 1.352, 8.721], [1.708, 10.196, 9.55], [5.285, 6.502, 9.54], [2.72, 5.62, 6.24], [3.477, 10.04, 16.576], [8.567, 6.502, 13.384], [5.979, 2.013, 9.128], [5.783, 8.112, 11.739], [2.694, 1.965, 11.713], [7.583, 8.795, 5.962], [6.082, 9.27, 6.426], [5.592, 1.527, 10.589], [6.523, 9.582, 11.967], [9.063, 7.702, 9.484], [2.229, 6.995, 5.476], [9.912, 8.104, 10.818], [9.071, 9.065, 6.618], [2.196, 9.582, 5.191], [10.101, 0.142, 11.085], [1.453, 8.596, 7.516], [3.56, 4.339, 5.574], [7.514, 7.737, 9.91], [3.37, 10.364, 7.402], [0.054, 9.112, 13.32], [4.518, 7.212, 8.299], [3.714, 2.834, 6.26], [9.163, 7.17, 15.974], [7.982, 3.952, 13.145], [9.719, 9.322, 11.938], [8.226, 5.312, 12.287], [2.765, 0.831, 12.844], [0.58, 0.786, 9.992], [4.022, 1.76, 10.787], [3.457, 1.497, 5.331], [0.198, 9.769, 21.782], [3.703, 1.995, 21.99], [1.754, 3.35, 16.277], [7.33, 8.622, 14.791], [8.781, 0.63, 19.11], [7.201, 0.523, 23.371], [5.436, 3.254, 20.044], [7.197, 9.768, 21.784], [3.5, 3.319, 18.265], [5.408, 8.64, 20.049], [1.909, 0.566, 19.489], [5.449, 6.93, 23.802], [7.132, 4.552, 19.664], [3.701, 0.521, 23.369], [8.919, 1.773, 17.338], [7.185, 9.9, 19.611], [1.74, 7.153, 18.432], [1.949, 8.36, 22.266], [8.95, 3.113, 22.286], [8.948, 4.487, 23.755], [1.951, 1.673, 23.806], [9.049, 7.54, 17.974], [5.45, 8.36, 22.266], [0.246, 4.475, 19.734], [1.733, 2.119, 18.114], [6.876, 0.089, 15.202], [3.638, 9.924, 19.662], [3.712, 4.72, 19.748], [3.202, 4.69, 16.509], [7.199, 5.779, 23.381], [3.699, 5.78, 23.38], [0.385, 1.001, 17.025], [8.949, 6.928, 23.801], [5.448, 9.734, 23.733], [7.679, 6.076, 18.44], [1.947, 4.487, 23.755], [5.451, 3.111, 22.287], [5.454, 5.77, 19.79], [1.967, 5.766, 19.914], [3.488, 8.887, 17.782], [0.199, 5.779, 23.379], [5.413, 0.584, 19.371], [3.698, 4.519, 21.801], [0.2, 0.523, 23.369], [10.444, 3.045, 18.354], [10.373, 6.171, 18.697], [0.284, 1.768, 13.786], [0.198, 4.521, 21.8], [5.449, 4.488, 23.755], [7.2, 4.521, 21.8], [2.168, 8.493, 20.095], [0.2, 1.998, 21.991], [8.952, 9.732, 23.734], [1.948, 6.929, 23.8], [3.616, 6.01, 18.056], [3.7, 7.243, 21.985], [0.199, 7.242, 21.983], [8.95, 8.358, 22.267], [0.305, 8.628, 18.03], [7.276, 3.191, 18.167], [1.952, 3.112, 22.286], [8.951, 1.672, 23.808], [7.199, 7.242, 21.983], [7.202, 1.997, 21.992], [5.172, 3.808, 16.586], [3.502, 0.944, 17.402], [5.409, 2.26, 18.096], [5.452, 1.672, 23.809], [1.951, 9.734, 23.735], [1.888, 3.251, 20.142], [8.871, 8.589, 20.084], [3.695, 9.768, 21.781], [4.842, 10.013, 15.688], [2.279, 9.778, 15.467], [3.415, 5.508, 14.829], [7.003, 4.048, 15.692], [3.844, 9.894, 13.7], [1.611, 7.123, 14.393], [8.917, 3.789, 20.279], [0.213, 3.469, 14.789], [5.623, 7.215, 17.972], [6.771, 6.123, 15.353], [2.818, 6.113, 12.259], [6.728, 1.102, 16.986], [3.78, 7.909, 13.876], [8.109, 9.466, 12.19], [8.952, 3.392, 15.981], [8.793, 0.384, 15.731], [0.293, 0.166, 14.973], [1.66, 6.341, 16.567], [0.089, 9.985, 19.625], [4.652, 6.058, 13.313]]}, "structure_after_r2SCAN": {"cell_angstrom": [10.5, 10.5, 29.0], "elements": "Si O O O O Si O Si O O O O O O O O Si O O O O Si Si O Si Si Si Si O O O O O O O O O Si O O O Si Si O O O Si O Si Si Si Si O O Si O O O O O O O Si Si O O Si Si O Si O O O O O O O Hf O O O O O O Hf Hf Hf Hf Hf Hf Hf O O Hf Hf Hf Hf Hf Hf Hf Hf Hf Hf O O O O O Hf O O O Hf O O Hf O O O O O O O O O O O O O Hf O O Hf O O O O O Hf O O O O O O O O In In La O In La O O O O O O O In O In In", "tags": "00000110011001011111111110001000100000011011111001110100100101001111111022111212111212111222212111111221221221112122111222122212221122221112211211111111111111111111", "positions_angstrom": [[9.438, 1.567, 7.327], [3.667, 6.087, 7.487], [10.252, 8.343, 5.707], [7.912, 2.169, 7.48], [0.241, 3.894, 8.608], [7.7, 7.07, 14.617], [5.426, 4.071, 13.417], [0.986, 3.529, 7.235], [6.335, 0.138, 7.242], [6.752, 5.584, 11.428], [5.906, 10.318, 10.579], [3.45, 8.221, 9.01], [4.907, 9.695, 5.35], [1.353, 1.966, 10.682], [9.073, 8.654, 8.206], [9.163, 4.741, 10.956], [1.796, 4.883, 12.022], [6.562, 1.963, 14.31], [1.1, 5.212, 10.578], [5.683, 10.239, 13.122], [0.664, 4.956, 13.246], [6.311, 6.897, 10.604], [6.508, 2.95, 13.025], [2.631, 3.502, 12.172], [10.246, 4.999, 9.728], [6.342, 1.71, 7.597], [2.511, 9.424, 8.42], [1.383, 8.343, 5.91], [6.952, 8.744, 17.681], [2.467, 2.821, 7.357], [5.47, 8.047, 7.29], [5.261, 2.635, 6.781], [6.395, 2.2, 11.625], [9.355, 0.16, 6.547], [1.267, 4.969, 6.561], [10.402, 2.577, 6.471], [9.43, 6.233, 8.947], [3.481, 10.419, 5.762], [10.253, 1.352, 8.721], [1.71, 10.192, 9.559], [5.256, 6.438, 9.497], [2.72, 5.62, 6.24], [3.172, 9.973, 16.382], [8.424, 6.404, 13.232], [5.931, 1.966, 9.115], [5.771, 7.953, 11.736], [2.638, 1.967, 11.67], [7.583, 8.795, 5.962], [6.082, 9.27, 6.426], [5.515, 1.403, 10.538], [6.401, 9.488, 11.887], [9.024, 7.687, 9.464], [2.229, 6.995, 5.476], [9.844, 8.08, 10.807], [9.071, 9.065, 6.618], [2.196, 9.582, 5.191], [10.054, 0.116, 11.038], [1.453, 8.596, 7.516], [3.56, 4.339, 5.574], [7.468, 7.688, 9.863], [3.37, 10.364, 7.402], [-0.118, 9.067, 13.274], [4.518, 7.212, 8.299], [3.714, 2.834, 6.26], [8.776, 7.013, 15.824], [7.945, 3.807, 13.018], [9.6, 9.319, 11.876], [8.171, 5.17, 12.161], [2.615, 0.876, 12.844], [0.56, 0.77, 9.983], [3.955, 1.666, 10.762], [3.457, 1.497, 5.331], [-0.214, 9.678, 21.529], [3.29, 1.904, 21.738], [1.386, 3.24, 16.065], [7.113, 8.558, 14.528], [8.405, 0.566, 18.93], [6.789, 0.432, 23.118], [5.054, 3.176, 19.796], [6.785, 9.678, 21.531], [3.123, 3.239, 18.05], [5.017, 8.554, 19.796], [1.544, 0.486, 19.292], [5.037, 6.838, 23.549], [6.734, 4.484, 19.422], [3.288, 0.43, 23.117], [8.572, 1.717, 17.154], [6.782, 9.848, 19.349], [1.319, 7.051, 18.211], [1.537, 8.269, 22.014], [8.538, 3.022, 22.034], [8.536, 4.396, 23.503], [1.539, 1.582, 23.553], [8.632, 7.464, 17.785], [5.038, 8.268, 22.014], [-0.163, 4.392, 19.496], [1.372, 2.045, 17.919], [6.615, -0.008, 15.083], [3.256, 9.848, 19.434], [3.316, 4.652, 19.516], [2.807, 4.601, 16.32], [6.787, 5.688, 23.128], [3.287, 5.689, 23.128], [0.05, 0.87, 16.901], [8.537, 6.837, 23.549], [5.036, 9.643, 23.481], [7.251, 5.996, 18.181], [1.535, 4.396, 23.502], [5.038, 3.02, 22.034], [5.055, 5.691, 19.582], [1.554, 5.672, 19.693], [3.144, 8.81, 17.566], [-0.213, 5.688, 23.127], [5.016, 0.52, 19.193], [3.285, 4.428, 21.548], [-0.212, 0.432, 23.117], [10.066, 2.954, 18.139], [9.965, 6.082, 18.465], [-0.065, 1.706, 13.623], [-0.214, 4.43, 21.547], [5.037, 4.397, 23.502], [6.788, 4.43, 21.548], [1.766, 8.402, 19.842], [-0.212, 1.907, 21.738], [8.54, 9.641, 23.482], [1.536, 6.838, 23.547], [3.206, 5.939, 17.863], [3.288, 7.152, 21.732], [-0.214, 7.151, 21.73], [8.538, 8.267, 22.014], [-0.095, 8.538, 17.792], [6.901, 3.14, 17.916], [1.539, 3.021, 22.034], [8.538, 1.58, 23.556], [6.787, 7.151, 21.731], [6.789, 1.906, 21.739], [4.819, 3.763, 16.424], [3.163, 0.87, 17.22], [5.033, 2.179, 17.889], [5.04, 1.581, 23.556], [1.538, 9.643, 23.482], [1.487, 3.166, 19.897], [8.446, 8.494, 19.829], [3.283, 9.677, 21.529], [4.568, 9.966, 15.55], [1.995, 9.712, 15.279], [3.258, 5.452, 14.716], [6.663, 4.02, 15.571], [3.647, 9.833, 13.535], [1.472, 7.121, 14.203], [8.507, 3.708, 20.026], [-0.14, 3.445, 14.555], [5.192, 7.154, 17.762], [6.401, 6.09, 14.971], [2.821, 6.105, 12.21], [6.417, 0.979, 16.885], [3.67, 7.878, 13.877], [7.993, 9.494, 12.076], [8.626, 3.357, 15.812], [8.51, 0.298, 15.604], [0.034, 0.134, 14.849], [1.301, 6.228, 16.331], [-0.29, 9.921, 19.364], [4.637, 6.037, 13.357]]}, "run_times": ["melt and quench of 2 cells with the learned potential PET-MAD, 64 runs (164 atoms): 2,007 to 5,425 s each on 4 vCPUs (AMD EPYC, Intel Xeon).", "r²SCAN relaxation, 127 runs (164 atoms): 134 to 1,088 s each on 16 vCPUs (AMD EPYC, Intel Xeon).", "HSE06 single point, 4 runs (164 atoms): 428 to 749 s each on 16 vCPUs (AMD EPYC)."]}